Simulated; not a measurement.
{"formula": "Ni3VS4", "space_group": "P-43m", "property": "plasma frequency and Fermi velocity", "method": {"name": "r²SCAN", "program": "The DFT code and BoltzTraP2 26.3.1", "known_error": "In our tests on 28 metals, its plasma frequencies missed the measured ones by 13% in the median and were mostly too high, most of all in the magnets Fe and FeSn, at 1.7 and 2.6 times the measured."}, "notes": ["BoltzTraP2 interpolated the bands from 6201 irreducible k-points. The sums over the Fermi surface are at 300 K, without spin–orbit coupling. The plasma frequency is Drude's, unscreened. All electrons are taken to have one mean free path λ, which isn't calculated. Correlations that make electrons heavier are left out.", "These are the figures of the magnetic order that is given, and can change much with that order.", "The remaining notes are on the crystal's structure and ground state.", "Without a U, r²SCAN can turn an insulating sulfide or selenide with moments into a metal, as r²SCAN did GaV₄S₈ in our tests, though most such metals had no gap in HSE06 either.", "r²SCAN can give a metal moments that are too large, or that the real one lacks, and can choose the wrong order."], "structure": {"cell": {"a": 5.24}, "sites": [["Ni", "3c", 0, 0.5, 0.5], ["V", "1b", 0.5, 0.5, 0.5], ["S", "4e", 0.2582, 0.2582, 0.2582]], "relaxed_in": "r²SCAN", "starting_structure": "a calculated one from the Open Quantum Materials Database"}, "values": {"plasma_frequency_eV": 1.29, "rms_fermi_velocity_1e5_m_per_s": 2.06, "resistivity_times_mean_free_path_1e-16_ohm_m2": 66.9, "spin_polarisation_of_current_percent": -77}, "ground_state": {"method": "r²SCAN", "program": "dft", "energy_above_hull_meV_per_atom": 5, "magnetic_order": "ferromagnetic"}, "notes_on_the_results": {"notes": ["The mean plasma frequency is 0.44 eV for the majority spin and 1.21 eV for the minority spin, which add in squares. In these sums the two spins have 0.04 and 0.23 states per eV and atom, with root-mean-square velocities of 1.81 and 2.11 × 10⁵ m/s. With one relaxation time, the current's spin polarisation is 77%, in favour of the minority spin."]}, "run_times": {"this_property": ["r²SCAN single point with band energies (8 atoms, 864 k-points, bands at 28 k-points, spin-polarised): 23 s on 4 vCPUs (AMD EPYC).", "r²SCAN single point with band energies, 22 runs (8 atoms, 864 k-points, spin-polarised): from 8 s (bands at 70 k-points) to 36 s (bands at 775 k-points) on 16 vCPUs (AMD EPYC), summing to 10 min.", "BoltzTraP2, band interpolation and Boltzmann transport, 6 runs (8 atoms, 9 bands): from 4 s (70 irreducible k-points) to 81 s (2,280 irreducible k-points) on 4 vCPUs (Intel Xeon), summing to 2.0 min.", "BoltzTraP2, band interpolation and Boltzmann transport (8 atoms, 9 bands, 6,201 irreducible k-points): 8.4 min on 32 vCPUs (AMD EPYC).", "Together these used 7.4 vCPU-hours."]}}